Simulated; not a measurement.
{"formula": "Nd2Ni12As7", "space_group": "P-6", "property": "plasma frequency and Fermi velocity", "method": {"name": "r²SCAN", "program": "Our DFT code and BoltzTraP2 26.3.1", "known_error": "In our tests on 28 metals, its plasma frequencies missed the measured ones by 13% in the median and were mostly too high, most of all in the magnets Fe and FeSn, at 1.7 and 2.6 times the measured."}, "notes": ["BoltzTraP2 interpolated the bands from 234 irreducible k-points. The sums over the Fermi surface are at 300 K, without spin–orbit coupling. The plasma frequency is Drude's, unscreened. All electrons are taken to have one mean free path λ, which isn't calculated. Correlations that make electrons heavier are left out.", "The remaining notes are on the crystal's structure and ground state.", "Nd is calculated as trivalent, with its 4f electrons held in the core, so their moment and levels are left out. Its PAW file is pslibrary's, regenerated with an added f projector that was set by agreement with VASP."], "values": {"plasma_frequency_eV": 2.06, "rms_fermi_velocity_1e5_m_per_s": 2.27, "resistivity_times_mean_free_path_1e-16_ohm_m2": 28.8, "lowest_plasma_frequency_eV": 1.42, "highest_plasma_frequency_eV": 2.94, "resistivity_times_mean_free_path_along_best_axis_1e-16_ohm_m2": 14.9, "resistivity_times_mean_free_path_along_worst_axis_1e-16_ohm_m2": 54.1}, "structure": {"cell": {"a": 9.328, "c": 3.873}, "sites": [["Nd", "1a", 0, 0, 0], ["Nd", "1d", "1/3", "2/3", 0.5], ["Ni", "3j", 0.1007, 0.3913, 0], ["Ni", "3j", 0.3896, 0.2041, 0], ["Ni", "3k", 0.0408, 0.7566, 0.5], ["Ni", "3k", 0.5571, 0.1285, 0.5], ["As", "1e", "2/3", "1/3", 0], ["As", "3j", 0.0682, 0.6257, 0], ["As", "3k", 0.2665, 0.0344, 0.5]], "relaxed_in": "r²SCAN", "starting_structure": "a calculated one from the Materials Project"}, "ground_state": {"method": "r²SCAN", "program": "our DFT code", "energy_above_hull_meV_per_atom": 3, "magnetic_order_without_4f_moments": "none"}, "notes_on_the_results": {"notes": ["The plasma frequency is 1.42 eV in the ab plane and 2.94 along c, with a root mean square of 2.06. On their own k-mesh, these sums have 0.44 states per eV and atom at the Fermi level.", "The resistivity times λ is 54.1 × 10⁻¹⁶ Ω m² in the ab plane and 14.9 along c, with a harmonic mean of 28.8."]}, "run_times": {"this_property": ["Our DFT code, r²SCAN single point with band energies, 5 runs (21 atoms, 250 k-points): from 23 s (bands at 35 k-points) to 3.4 min (bands at 320 k-points) on 16 vCPUs (AMD EPYC), summing to 7.3 min.", "BoltzTraP2, band interpolation and Boltzmann transport, 3 runs (21 atoms, 10 bands): from 4 s (35 irreducible k-points) to 4 s (234 irreducible k-points) on 4 vCPUs (AMD EPYC), summing to 12 s.", "Together these used 2.0 vCPU-hours."]}}